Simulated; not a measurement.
{"formula": "BaAg2SnTeSe3", "space_group": "P1", "property": "dielectric response", "method": {"name": "r²SCAN perturbation theory for the field, and r²SCAN+rVV10 finite displacements for the vibrations, at 0 K", "program": "dft", "known_error": "In our tests against measurements, in r²SCAN, electronic permittivities over 5, in transition metals' compounds, were typically 16% too high (12 crystals), and static ones under 20 in those compounds were 13% off (10, mostly measured at room temperature)."}, "notes": ["In our tests on crystals that have gaps under 1.5 eV and no Pb or Bi, the electronic permittivity was up to 40% off.", "The indices and the reflectance, at normal incidence, hold well below the gap and above the vibrations, and the polarisability is by Clausius and Mossotti's relation. A single permittivity is a mean over directions, and the single index and the reflectance follow from the mean electronic permittivity. The principal indices are listed lowest first, and the birefringence is their spread.", "Tensors have x along a and y in the plane of a and b, and a Born tensor is that of the atom at its site's listed position, with a row for each direction of the field. An element's sites are numbered in the structure's order.", "The listed frequencies are harmonic, at Γ and transverse, with each degenerate set given once. Stability away from Γ wasn't calculated.", "The static permittivity is for a cell that keeps its shape, so it leaves out any part from a piezoelectric strain.", "The values leave out spin–orbit coupling.", "The remaining notes are on the crystal's structure and ground state.", "r²SCAN+rVV10 puts Cu's and Ag's filled d levels too high, so such a compound's gap is typically 0.6 to 1.1 eV too narrow, and can close."], "caution": "Some of these results are doubtful; see the notes after them.", "structure": {"cell": {"a": 6.677, "b": 6.653, "c": 6.817, "alpha": 114.74, "beta": 111.59, "gamma": 101.14}, "sites": [["Ag", "1a", 0, 0, 0], ["Ag", "1a", 0.3322, 0.3687, -0.0003], ["Ba", "1a", 0.6723, 0.1804, 0.4763], ["Sn", "1a", 0.1966, 0.7089, 0.5165], ["Te", "1a", 0.8056, 0.3228, 0.0826], ["Se", "1a", 0.1681, 0.0848, 0.5194], ["Se", "1a", 0.2069, 0.7188, 0.8975], ["Se", "1a", 0.554, 0.6612, 0.4856]], "relaxed_in": "r²SCAN+rVV10", "starting_structure": "a calculated one from the Open Quantum Materials Database"}, "values": {"static_permittivity": 14.7, "electronic_permittivity": 7.75, "ionic_permittivity": 6.96, "refractive_index": 2.78, "principal_refractive_indices": [2.602, 2.785, 2.953], "birefringence": 0.351, "reflectance_below_the_gap": 0.222, "electronic_polarisability_Å3_per_formula_unit": 38.5, "static_permittivity_tensor": [[14.2, -1.2, 1.7], [-1.2, 11.8, -0.7], [1.7, -0.7, 18.1]], "electronic_permittivity_tensor": [[7.73, -0.59, -0.37], [-0.59, 7.14, 0.28], [-0.37, 0.28, 8.38]], "born_charges_e": [{"site": "Ag1", "mean": 0.98, "tensor": [[0.78, -0.4, 0.12], [-0.31, 0.73, -0.09], [-0.08, 0.01, 1.45]]}, {"site": "Ag2", "mean": 1.23, "tensor": [[1.33, -0.25, -0.15], [-0.31, 0.99, 0.11], [-0.1, -0.02, 1.38]]}, {"site": "Ba", "mean": 2.82, "tensor": [[2.84, 0.15, 0.19], [0.11, 2.89, -0.26], [0.2, -0.19, 2.74]]}, {"site": "Sn", "mean": 2.92, "tensor": [[2.86, 0.13, -0.2], [0.16, 2.91, 0.27], [-0.27, 0.31, 2.99]]}, {"site": "Te", "mean": -1.71, "tensor": [[-1.58, -0.05, 0.22], [-0.22, -1.34, 0.01], [0.05, 0.13, -2.21]]}, {"site": "Se1", "mean": -2.16, "tensor": [[-2.25, 0.37, 0.03], [0.32, -2.34, 0.2], [0.17, -0.08, -1.89]]}, {"site": "Se2", "mean": -2.0, "tensor": [[-1.54, -0.11, 0.21], [-0.02, -1.81, -0.06], [0.1, 0.09, -2.64]]}, {"site": "Se3", "mean": -2.09, "tensor": [[-2.43, 0.16, -0.41], [0.26, -2.02, -0.17], [-0.06, -0.25, -1.82]]}], "infrared_active_frequencies_cm-1": [26, 33, 38, 44, 56, 65, 69, 77, 91, 92, 101, 103, 121, 124, 133, 168, 175, 193, 212, 234, 235], "permittivity_that_each_adds": [1.25, 0.33, 0.42, 0.29, 1.28, 0.02, 0.1, 0.24, 0.02, 0.36, 0.45, 0.44, 0.31, 0.39, 0.07, 0.18, 0.14, 0.14, 0.16, 0.19, 0.18], "other_optical_frequencies_cm-1": [], "highest_polar_longitudinal_frequency_cm-1": 245}, "ground_state": {"method": "r²SCAN+rVV10", "program": "dft", "energy_above_hull_meV_per_atom": 27, "magnetic_order": "none"}, "notes_on_the_results": {"notes": ["The least direct gap is only 0.38 eV in r²SCAN+rVV10, whose gaps are usually too narrow, so the electronic permittivity and the figures that grow with it may be too large. In our tests r²SCAN's ε∞ was 7% above measurement in GaAs, but 29% in Cu₂O, whose band edge has d states.", "Of the 6.96 that the ions add to the mean permittivity, 1.28 comes from the vibration at 56 cm⁻¹ (kinetic energy 47% Ag, 22% Ba and 18% Se) and 1.25 from that at 26 cm⁻¹ (75% Ag). The polar vibrations' mean frequency, weighted by what each adds and taken over inverse squares, is 46 cm⁻¹.", "The lowest optical vibration's kinetic energy is 75% Ag, and the highest one's 58% Se and 41% Sn."]}, "run_times": {"this_property": ["r²SCAN+rVV10 finite-difference Γ-point phonons with their ground state (8 atoms, 180 k-points): 8.3 min on 16 vCPUs (Intel Xeon).", "r²SCAN DFPT permittivity and Born charges with their ground state (8 atoms, 180 k-points, further k-points of its own for the field's response): 5.4 min on 16 vCPUs (Intel Xeon).", "Together these used 3.7 vCPU-hours."]}}